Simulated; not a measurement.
{"film": "CoSi", "face": "CoSi(100)", "precursor": "Co(tmeda)Cl2", "co_reactants": ["SiH2Cl2"], "abbreviations": {"tmeda": "tetramethylethylenediamine, C6H16N2"}, "about": "A calculated cycle of thermal atomic layer deposition (ALD), in growth on one face of the film itself, so it says nothing of nucleation on another material. Its values are calculated, and use a measurement only where they say so. The precursor and the process may never have been tried, and volatility wasn't calculated. * marks an adsorbed species, (g) a gas and (s) a solid. Formulas show which atoms are joined, and no multiple bonds.", "caveat": "In rev-vdW-DF2's tests of this slab with Cl, CO and an adatom, a finer k-mesh than the energies' moved an energy of adsorption by up to 0.008 eV (0.5%), a wider cell (where the site was the same) by 0.005 eV (0.3%), and more held layers by 0.01 eV (0.7%), where the percentages are of those energies' mean size. The clean slab has no moment in rev-vdW-DF2, but r²SCAN+rVV10 has a magnetic state that is 20 meV an atom lower, which isn't used.", "series": ["Thermal ALD on CoSi(100) with SiH2Cl2, in which the metal's precursor changes", "Thermal ALD on CoSi(100) from Co(tmeda)Cl2, in which the co-reactant changes", "Thermal ALD from Co(tmeda)Cl2 and SiH2Cl2, in which the film or its face changes"], "conditions": "Co(tmeda)Cl2 at 10 Pa for 2 s, then SiH2Cl2 at 100 Pa for 10 s, each followed by 5 s in vacuum.", "method": {"slab": "The slab was cut from the crystal at rev-vdW-DF2's lattice (a = 4.419 Å), and is 7.5 Å thick, with its lowest 50% of atoms held and Co and Si outermost. In rev-vdW-DF2 it had the lowest surface energy, by only 1 to 3%, of 29 endings of 6 low-index faces that aren't polar, each in its smallest cell, at chemical potentials midway between those of the film's equilibria with its two neighbouring solids.", "dft": "Plane-wave PAW DFT in our DFT code. Each adsorbed fragment and each step was calculated alone on a slab about 11 to 14 Å wide. Learned potentials proposed poses and paths, and rev-vdW-DF2 gave the structures and the adsorbates' harmonic vibrations. r²SCAN+rVV10, optB88-vdW and RPBE are single points on those. optB88-vdW is close kin to rev-vdW-DF2, so their agreement shows little. RPBE has no dispersion, and can leave a molecule unbound on those structures, which acts as a false barrier to its landing, so its kinetics means little for bulky precursors. r²SCAN+rVV10 would make this slab a magnet, so for states with a moment it ran without spin, and rev-vdW-DF2's change with spin was added. ", "network": "The steps were listed by rule: the loss of each ligand, the scissions of small fragments, chosen transfers of H and of ligands, and the ways to volatile products. A step outside that list may be faster. A metal complex or silane that any of our cycles doses is taken only in the pose in which it lands, even where a step makes it on the face. Some have a form that is lower by 0.2 to about 2 eV, so such a step can be far too slow. A larger ligand breaks down only by the one or two routes that a rough search with the learned potential PET-MAD found easiest, and takes H in one order. That choice matters: for one Ru precursor, adding other cycles' carbon fragments cut the growth 7 to 600 times, and the precursor's own deposition thousands of times.", "rates": "Harmonic transition-state theory, on the adsorbates' own modes less a saddle's lowest, with those under 50 cm⁻¹ raised to that, and ideal gases with their full entropy. There's no tunnelling, and equivalent paths count once. Diffusion and a molecule's landing in its adsorbed state are assumed to have no barrier. An atom joins or leaves a solid, with no barrier, as a bare adatom. On a flat face a lone one usually lies well above the solid, so the last ligand may leave more easily at a real step or island. A metal atom can also do so with one of the face's O, as at a kink, and in a further run with one halogen. Either can give etching, which may or may not be real. Where DFT's layers of a compound film's own elements, or of Al or Zn, gather into islands, atoms also pass straight between those and the solids, which can speed etching as well as growth, though a step's values are a lone adatom's. Other atoms first have to leave theirs.", "simulation": "Our own mean-field rate equations, with 15 sites a nm² and nothing fitted to measurements, ran from the clean face for up to 100 cycles. Residues can go on building up for thousands, so even a growth that isn't marked as still changing may later fall, or stop. By-products never return, one with a metal, Si or B but no C or H leaves no faster than its vapour pressure in that functional allows (where it isn't also a reactant, and the calculated solids and 100 Pa of O2 can make it up; RPBE's is often many powers of ten above the others', and can give false etching), and the face keeps its structure. In a cycle, residues stay on top and block the face, and a solid that their chemical potentials favour is only noted. The precursor was also run by itself, on the steps that all its cycles on this face share, and once more with its metal's carbides, nitrides, oxides and phosphides free to grow and one atomic layer of the film within reach. Any carbon of its own can also become graphite, with no barrier, in a third such run, and in no other. In those three its own O, and its N except on a nitride, are crowded as its other fragments are. No other solid has a surface of its own, so the model can miss the growth of an oxide that ends a real window. The cycles ended sooner only where they repeated exactly, or were very slow to integrate. Any others are marked as still changing if their deposit varied by over 5% plus 0.005 atoms a nm² in the last 30, unless they swing. A swing's mean can depend on the time steps. The metal and each calculated compound of the film's two elements can grow, with no barrier to nucleation or to mixing, though a bare metal atom reaches a compound only through its pure solid, and one atomic layer of the earlier film can react in each cycle, or in the whole of a reactant's run by itself. Many windows rest on that depth. Si or B that nothing takes up stays adsorbed, so its dose limits itself by assumption. Bare foreign adatoms that are under 1e-20 a site name no solid, unless the face also holds islands of them, or bare carbon chains.", "crowding": "A fragment's binding weakens as in DFT's layers of it, or of one with the same two or more atoms other than H, and steeply beyond the densest, which a small cell can make too sharp for a large ligand. Any other, and NH3, is raised by the layer's spreading pressure times its van der Waals footprint, and if it's volatile by at most its binding. Any attraction in DFT's layers is left out, unless single atoms gather into islands. A gas with a calculated vapour pressure counts as volatile above 1e-4 Pa, a sharp switch that can itself start or stop the growth. Only this cycle's own layers lend their curves, so another cycle on this face may crowd the same fragment differently. A molecule that may lie on top of the layer takes almost no room, so one that evaporates slowly can pile up past a layer. A metal complex's saddle is raised as its reactants are, and any other by the mean of its two sides. There are no hydrogen bonds between unlike species, so NH3 and H2O are hindered too much. In 5678 of our rev-vdW-DF2 calculations of a fragment or a saddle in a layer of another, made after this rule was chosen, the mean rise was 0.52 eV, and 0.80 eV by this rule, whose mean error was 0.50 eV (77% of the rises' mean size). 40% of those layers were of O, CO, Cl or F, and 75% on pure metals. A full layer can jam, since a step's products need their whole size in it, which can give a false lack of growth. Growth can be very sensitive to those sizes: making one residue 7% smaller cut one cycle's a hundredfold, and giving fragments that differ only in H their own sizes, in place of one, moved some onsets by over 200 K, in several functionals alike. The model also assumes that H crowds only H, that bare metal atoms crowd only each other, that a co-reactant's own O, N, halogen, Si, B, Al or Zn species crowd only each other (but for O beside a halide or oxide precursor), and that all the rest crowd each other. In DFT's layers those groups do crowd each other. The assumption stands in for a real layer's defects and for reactions on top of it, so the groups' amounts can add up to more than a real face holds. One further run has a single group. Where a layer was calculated in two cells, and its lone fragment binds more strongly in the wider one than in the narrower, that gain is left out, as is any smaller repulsion."}, "checks_against_measurements": ["This model missed our pass mark against published processes (70% of each outcome right, and temperatures within 50 K, better than guessing their median and 75% in order). So did an earlier version, whose cases guided its changes. It ran at its own doses, on flat faces, and is fitted to no case, but wasn't built blind to any. Growth counted, self-limited or not, at any temperature that the paper tried, unless one foreign solid stayed favoured. The figures are rev-vdW-DF2's. Its new cases are too few for a pass. Of 6 processes that grew the metal, it grew it in 3, but all of those are just old cases with one more dose. In 6 that grew an oxide or a nitride, it grew no metal, but nothing else either. For 7 precursors, its temperatures of decomposition were a mean 219 K from the published ones (42% of the absolute temperature; +162 K with its sign), or 120 K (23%; +40 K) if their carbon can become graphite, against 85 K for guessing their median. Many of the published ones are only upper bounds, and one is disputed. On the old cases, which are no test of the changes, it grew the metal in 19 of the 24 that did (RPBE in 4, and rev-vdW-DF2 in 2 if every adsorbate crowds every other), and wrongly in 3 of the 11 that didn't. It was off by 78 K (16%; +58 K) in 18 lowest reported temperatures of growth, against 47 K for guessing, and by 267 K (50%; +255 K) in 8 of decomposition, or 126 K (24%; +37 K) with graphite, against 86 K. Temperatures outside 50 to 650 °C count as those ends, and without graphite 9 of the 15 precursors didn't decompose below 650 °C. Most of the processes that grew the metal burn the ligands of Ru, Rh or Ir, and none confirms the model's growth from a chloride, or of a silicide or an aluminide.", "Against the tabulated enthalpies of 26 whole reactions of 12 precursors (halides, carbonyls and RuO₄), for each molecule of precursor, the mean absolute error was 1.57 eV (47% of the mean size) in rev-vdW-DF2, 1.59 (47%) in r²SCAN+rVV10, 1.94 (57%) in optB88-vdW and 1.76 (52%) in RPBE. Every one was too far uphill in every method, so the methods' spread doesn't show this error. VASP repeated three of them in all but RPBE, and was a further 0.05 to 0.36 eV uphill (2% to 13% of the error). In rev-vdW-DF2, 93 differences between them of over 0.3 eV (5.1 on average) were 15% off, and 95% had the right sign. So rev-vdW-DF2 missed our pass mark (0.5 eV and 15%). For 3 that burn two precursors' ligands, the mean absolute error was 5.53 eV (8.9% of the mean size) in rev-vdW-DF2, 4.46 (7.1%) in r²SCAN+rVV10, 5.67 (9.1%) in optB88-vdW and 4.88 (7.8%) in RPBE. So rev-vdW-DF2 missed our pass mark (the same).", "Against 15 barriers of small molecules on Ru, Rh, Ir and NiAl, derived from measurements (three are those of functionals that match molecular beams, one of them RPBE), the mean absolute error was 0.41 eV (46% of the mean size) in rev-vdW-DF2, 0.50 (55%) in r²SCAN+rVV10, 0.35 (39%) in optB88-vdW and 0.16 (18%) in RPBE. On average rev-vdW-DF2 put the 7 from the gas 0.56 eV (77%) too low, the 5 splittings on the surface 0.29 eV (31%) too low and the 3 recombinations 0.28 eV (22%) too high. In rev-vdW-DF2, 29 differences between them of over 0.2 eV (0.87 on average) were 58% off, and 86% had the right sign. So rev-vdW-DF2 missed our pass mark (0.2 eV and 25%, with differences under 50% off and 85% right in sign). RPBE met it. Trends between faces are barely tested. No measured case had a halogen, a precursor or a large ligand, or was on Mo or a silicide.", "Against 9 binding energies of H, O and small molecules on Ru, Rh and Ir, derived from measurements, the mean absolute error was 0.33 eV (29% of the mean size) in rev-vdW-DF2, 0.49 (43%) in r²SCAN+rVV10, 0.33 (29%) in optB88-vdW and 0.29 (25%) in RPBE. In rev-vdW-DF2, all of them were too strong. RPBE's error is mostly that of NH₃ and two alkanes, which it binds too weakly or not at all. In rev-vdW-DF2, 7 differences between them of over 0.2 eV (0.61 on average) were 25% off, and 100% had the right sign. So rev-vdW-DF2 missed our pass mark (0.2 eV and 25%, with differences under 50% off and 85% right in sign). Trends between faces are barely tested. No measured case had a halogen, a precursor or a large ligand, or was on Mo or a compound."], "this_network": {"fragments": 80, "steps": {"with a saddle": 115, "with no saddle on their lowest proposed path": 2, "with an estimated top": 2, "dropped, since a fragment of theirs falls apart by itself": 1}, "layers": 18}, "how_steps_are_given": "Each functional's list is the reaction energy and the barrier (electronic, in eV), and log10 of the rate constant per second at 200, 300 and 400 °C. All are for the bare face, and count from reactants that lie apart, so crowding changes them. A rate is the constant times each reactant's coverage, and a landing's is for one site at its dose's pressure. The bonds and the prefactor are rev-vdW-DF2's, and the prefactor goes with the electronic barrier at 300 °C. The lists of fastest steps rank only scissions, chosen transfers and desorption, and not additions or most other reverse steps, which may be faster.", "cycle": {"simulation": "rev-vdW-DF2's at 275 °C", "outcome": "self-limited growth, off the film's composition; a dose converts or removes nearly all of the main solid within reach, so the amounts may depend on that assumed depth", "its last cycle's balance for each Co atom, to two figures, without traces but with side reactions, which an endless supply of gas can make huge": "Co(tmeda)Cl2(g) + 110 SiH2Cl2(g) → CoSi2(s) + 0.98 tmeda(g) + 5 SiHCl3(g) + 100 SiCl2(g) + 100 H2(g) + 0.92 HCl(g)", "route": "One closed route along that cycle's net flows, for one unit of CoSi2. Others run beside it, so its net reaction needn't be the balance.", "net": {"reaction": "Co(tmeda)Cl2(g) + 8 SiH2Cl2(g) → CoSi2(s) + tmeda(g) + 6 SiHCl3(g) + 5 H2(g)", "electronic energy, and free energy at 200, 300 and 400 °C with each gas at 1 bar, in eV": {"rev-vdW-DF2": [-2.99, -4.4, -4.63, -4.88], "r²SCAN+rVV10": [-2.06, -3.47, -3.7, -3.95], "optB88-vdW": [-2.4, -3.81, -4.04, -4.29], "RPBE": [-2.21, -3.62, -3.86, -4.11]}, "agreement": "The functionals agree on the sign at 300 °C, where they differ by up to 0.93 eV, or 23% of its mean size.", "by_other_methods": {"about": "Enthalpy at 298 K, partly from measurement. The gases and the solid's free atoms are in each method, in Gaussians, with rev-vdW-DF2's vibrations. The atoms condense by their elements' measured enthalpies of sublimation (CRC Handbook, 2000), and a compound forms from its elements in rev-vdW-DF2. It has no spin–orbit coupling, whose lowering of a heavy atom would put deposition further downhill. No rate or simulation uses it. Against the tabulated enthalpies of 12 reductions of gaseous halides and oxides by H₂, the mean absolute error was 0.46 eV (20% of the mean size) in ωB97M-V, 0.55 (23%) in ωB97M(2) and 0.35 (15%) in CCSD(T). So ωB97M-V missed our pass mark (0.5 eV and 15%). On the 26 reactions by which the slabs' methods were checked, the mean absolute error was 0.72 eV (21% of the mean size) in ωB97M-V, 0.85 (25%) in ωB97M(2) and 0.32 (9.4%) in CCSD(T). On the 3 that burn ligands, the mean absolute error was 1.68 eV (2.7% of the mean size) in ωB97M-V, 1.68 (2.7%) in ωB97M(2) and 0.32 (2.1%) in CCSD(T) (on the 1 that gave a value). No scored case had Rh or Ir. The double hybrid ωB97M(2) can break down on Ni and Co complexes: it gives 4.0 eV for Ni(CO)4 → Ni + 4 CO, over twice CCSD(T)'s 1.9. No scored case had Co.", "enthalpy_at_25_°C_eV": {"ωB97M-V": -2.24, "ωB97M(2)": -2.03}}}, "doses": [{"dose": "Co(tmeda)Cl2", "sum": "Co(tmeda)Cl2(g) + 5/3 Si* → CoSi(s) + tmeda(g) + 2/3 SiCl3*", "steps": [{"step": "Co(tmeda)Cl2(g) → Co(tmeda)Cl2*", "rev-vdW-DF2": [-3.72, 0.0, 3.7, 3.7, 3.6], "r²SCAN+rVV10": [-3.18, 0.0, 3.7, 3.7, 3.6], "optB88-vdW": [-3.66, 0.0, 3.7, 3.7, 3.6], "RPBE": [-1.14, 0.0, 3.7, 3.7, 3.6]}, {"step": "Co(tmeda)Cl2* → CoCl2* + tmeda*", "note": "Its lowest proposed path only rose, with no saddle, so the barrier is a lower bound for that path.", "rev-vdW-DF2": [-0.19, 0.11, 12.3, 12.5, 12.6], "r²SCAN+rVV10": [-0.17, 0.16, 11.8, 12.0, 12.2], "optB88-vdW": [-0.14, 0.1, 12.5, 12.6, 12.7], "RPBE": [-0.18, 0.0, 13.0, 13.1, 13.1], "log10_prefactor": 13.5}, {"step": "tmeda* → tmeda(g)", "rev-vdW-DF2": [2.02, 2.02, -0.6, 2.9, 5.3], "r²SCAN+rVV10": [2.29, 2.29, -3.5, 0.5, 3.3], "optB88-vdW": [2.11, 2.11, -1.5, 2.1, 4.7], "RPBE": [0.14, 0.14, 13.0, 13.1, 13.1], "log10_prefactor": 20.7}, {"step": "CoCl2* → CoCl* + Cl*", "rev-vdW-DF2": [0.65, 6.1, 7.3, 8.1], "r²SCAN+rVV10": [0.59, 0.76, 4.9, 6.3, 7.3], "optB88-vdW": [0.45, 0.64, 6.2, 7.4, 8.2], "RPBE": [0.29, 0.5, 7.6, 8.5, 9.2], "bonds_at_the_saddle": "Co–Cl 3.15 Å", "log10_prefactor": 13.0}, {"step": "CoCl* → Co* + Cl*", "rev-vdW-DF2": [0.78, 0.8, 4.3, 5.8, 6.8], "r²SCAN+rVV10": [0.9, 0.92, 3.1, 4.7, 5.9], "optB88-vdW": [0.78, 0.79, 4.4, 5.8, 6.9], "RPBE": [0.73, 0.74, 4.9, 6.3, 7.2], "bonds_at_the_saddle": "Co–Cl 3.19 Å", "log10_prefactor": 12.8}, {"step": "Co* → Co(s)", "note": "r²SCAN+rVV10's energy is left out, since the adatom's borrowed change with spin wouldn't cancel against the solid's own. That functional's simulation still uses it.", "reaction_energy_eV": {"rev-vdW-DF2": -1.12, "optB88-vdW": -1.08, "RPBE": -0.96}}, {"step": "1/2 Co(s) + Si* → 1/2 CoSi2(s)", "times": "2", "reaction_energy_eV": {"rev-vdW-DF2": -0.59, "r²SCAN+rVV10": -0.55, "optB88-vdW": -0.58, "RPBE": -0.57}}, {"step": "CoSi2(s) → CoSi(s) + Si*", "reaction_energy_eV": {"rev-vdW-DF2": 0.09, "r²SCAN+rVV10": 0.16, "optB88-vdW": 0.17, "RPBE": 0.09}}, {"step": "Cl* + Si* → SiCl*", "times": "2/3", "rev-vdW-DF2": [-0.03, 0.06, 11.9, 12.1, 12.1], "r²SCAN+rVV10": [0.03, 0.13, 11.2, 11.4, 11.6], "optB88-vdW": [-0.04, 0.05, 12.0, 12.1, 12.2], "RPBE": [0.03, 0.12, 11.3, 11.5, 11.7], "bonds_at_the_saddle": "Si–Cl 3.07 Å", "log10_prefactor": 12.6}, {"step": "SiCl* + Cl* → SiCl2*", "times": "2/3", "rev-vdW-DF2": [0.06, 0.29, 9.2, 9.8, 10.2], "r²SCAN+rVV10": [-0.01, 0.22, 10.1, 10.5, 10.8], "optB88-vdW": [0.06, 0.28, 9.3, 9.9, 10.2], "RPBE": [0.01, 0.2, 10.2, 10.6, 10.9], "bonds_at_the_saddle": "Cl–Si 3.58 Å", "log10_prefactor": 12.4}, {"step": "SiCl2* + Cl* → SiCl3*", "times": "2/3", "rev-vdW-DF2": [-0.05, 0.07, 12.1, 12.2, 12.3], "r²SCAN+rVV10": [0.08, 0.17, 11.0, 11.3, 11.5], "optB88-vdW": [-0.19, 0.0, 13.0, 13.1, 13.1], "RPBE": [-0.22, 0.0, 13.0, 13.1, 13.1], "bonds_at_the_saddle": "Cl–Si 2.69 Å", "log10_prefactor": 12.8}]}, {"dose": "SiH2Cl2", "sum": "CoSi(s) + 2/3 SiCl3* + 8 SiH2Cl2(g) → CoSi2(s) + 6 SiHCl3(g) + 5 H2(g) + 5/3 Si*", "steps": [{"step": "SiH2Cl2(g) → SiH2Cl2*", "times": "8", "rev-vdW-DF2": [-1.66, 0.0, 4.9, 4.9, 4.8], "r²SCAN+rVV10": [-1.88, 0.0, 4.9, 4.9, 4.8], "optB88-vdW": [-1.6, 0.0, 4.9, 4.9, 4.8], "RPBE": [-0.72, 0.0, 4.9, 4.9, 4.8]}, {"step": "SiH2Cl2* → SiHCl2* + H*", "times": "8", "rev-vdW-DF2": [-0.08, 0.3, 10.6, 11.1, 11.4], "r²SCAN+rVV10": [-0.15, 0.34, 10.2, 10.8, 11.2], "optB88-vdW": [0.06, 0.33, 10.3, 10.8, 11.2], "RPBE": [0.02, 0.32, 10.4, 10.9, 11.3], "bonds_at_the_saddle": "Si–H 2.65 Å", "log10_prefactor": 13.7}, {"step": "SiHCl2* → SiHCl* + Cl*", "times": "8/3", "rev-vdW-DF2": [0.13, 0.19, 10.7, 11.1, 11.3], "r²SCAN+rVV10": [0.16, 0.19, 10.8, 11.1, 11.4], "optB88-vdW": [0.11, 0.2, 10.7, 11.0, 11.3], "RPBE": [0.15, 0.2, 10.7, 11.0, 11.3], "bonds_at_the_saddle": "Si–Cl 2.82 Å", "log10_prefactor": 12.8}, {"step": "SiHCl2* → SiCl2* + H*", "times": "16/3", "rev-vdW-DF2": [0.27, 0.27, 10.7, 11.2, 11.6], "r²SCAN+rVV10": [0.32, 0.32, 10.1, 10.7, 11.2], "optB88-vdW": [0.25, 0.25, 10.8, 11.3, 11.7], "RPBE": [0.26, 0.26, 10.8, 11.3, 11.7], "bonds_at_the_saddle": "Si–H 2.22 Å", "log10_prefactor": 13.6}, {"step": "SiHCl* → SiCl* + H*", "times": "8/3", "rev-vdW-DF2": [0.07, 0.26, 10.9, 11.3, 11.6], "r²SCAN+rVV10": [0.17, 0.22, 11.2, 11.6, 11.9], "optB88-vdW": [0.08, 0.28, 10.7, 11.2, 11.5], "RPBE": [0.1, 0.15, 12.0, 12.3, 12.5], "bonds_at_the_saddle": "Si–H 2.40 Å", "log10_prefactor": 13.6}, {"step": "SiCl* → Cl* + Si*", "times": "8/3", "rev-vdW-DF2": [0.03, 0.09, 11.6, 11.8, 11.9], "r²SCAN+rVV10": [-0.03, 0.1, 11.5, 11.7, 11.8], "optB88-vdW": [0.04, 0.09, 11.7, 11.8, 11.9], "RPBE": [-0.03, 0.09, 11.7, 11.8, 11.9], "bonds_at_the_saddle": "Si–Cl 3.07 Å", "log10_prefactor": 12.6}, {"step": "SiCl2* + Cl* → SiCl3*", "times": "16/3", "values": "as above"}, {"step": "SiCl3* + H* → SiHCl3*", "times": "6", "note": "In DFT further bonds parted beyond its top.", "rev-vdW-DF2": [7.7, 8.7, 9.3], "r²SCAN+rVV10": [0.49, 0.49, 7.4, 8.4, 9.2], "optB88-vdW": [0.45, 0.6, 6.5, 7.6, 8.4], "RPBE": [0.65, 0.68, 5.5, 6.8, 7.7], "bonds_at_the_saddle": "Si–H 2.49 Å", "log10_prefactor": 12.8}, {"step": "SiHCl3* → SiHCl3(g)", "times": "6", "rev-vdW-DF2": [4.6, 6.6, 8.0], "r²SCAN+rVV10": [1.27, 1.27, 3.8, 6.0, 7.5], "optB88-vdW": [1.19, 1.19, 4.6, 6.6, 8.0], "RPBE": [-0.01, 0.0, 13.0, 13.1, 13.1], "log10_prefactor": 17.1}, {"step": "CoSi(s) + Si* → CoSi2(s)", "reaction_energy_eV": {"rev-vdW-DF2": -0.09, "r²SCAN+rVV10": -0.16, "optB88-vdW": -0.17, "RPBE": -0.09}}, {"step": "2 H* → H2*", "times": "5", "rev-vdW-DF2": [-0.21, 0.22, 11.6, 12.0, 12.3], "r²SCAN+rVV10": [-0.26, 0.16, 12.2, 12.5, 12.7], "optB88-vdW": [-0.2, 0.26, 11.1, 11.6, 11.9], "RPBE": [-0.21, 0.26, 11.1, 11.6, 11.9], "bonds_at_the_saddle": "H–H 1.97 Å", "log10_prefactor": 13.9}, {"step": "H2* → H2(g)", "times": "5", "rev-vdW-DF2": [0.66, 0.66, 8.5, 9.6, 10.3], "r²SCAN+rVV10": [0.83, 0.83, 6.6, 8.0, 9.0], "optB88-vdW": [0.59, 0.59, 9.2, 10.2, 10.8], "RPBE": [0.44, 0.44, 10.8, 11.5, 11.9], "log10_prefactor": 15.3}]}]}, "competing_reactions": {"fastest_steps_of_each_reactant_and_ligand": {"Co(tmeda)Cl2*": [{"step": "Co(tmeda)Cl2* → CoCl2* + tmeda*", "values": "as above"}, {"step": "Co(tmeda)Cl2* → Co(tmeda)Cl* + Cl*", "rev-vdW-DF2": [0.22, 0.22, 11.0, 11.5, 11.7], "r²SCAN+rVV10": [0.25, 0.25, 10.7, 11.2, 11.4], "optB88-vdW": [0.26, 0.26, 10.6, 11.2, 11.6], "RPBE": [0.07, 0.13, 11.3, 11.6, 11.7], "bonds_at_the_saddle": "Co–Cl 3.27 Å", "log10_prefactor": 13.4}, {"step": "Co(tmeda)Cl2* + Si* → Co(tmeda)Cl* + SiCl*", "rev-vdW-DF2": [0.19, 0.37, 8.8, 9.5, 10.0], "r²SCAN+rVV10": [0.28, 0.43, 8.2, 9.0, 9.6], "optB88-vdW": [0.22, 0.37, 8.8, 9.5, 10.0], "RPBE": [0.1, 0.3, 9.6, 10.2, 10.6], "bonds_at_the_saddle": "Co–Cl 3.67 Å, Cl–Si 2.16 Å", "log10_prefactor": 12.8}, {"step": "Co(tmeda)Cl2* → Co(tmeda)Cl2(g)", "rev-vdW-DF2": [3.72, 3.72, -17.7, -11.0, -6.3], "r²SCAN+rVV10": [3.18, 3.18, -12.0, -6.3, -2.3], "optB88-vdW": [3.66, 3.66, -17.1, -10.5, -5.9], "RPBE": [1.14, 1.14, 9.7, 11.6, 13.0], "log10_prefactor": 21.7}], "SiH2Cl2*": [{"step": "SiH2Cl2* → SiHCl2* + H*", "values": "as above"}, {"step": "SiH2Cl2* → SiH2Cl* + Cl*", "rev-vdW-DF2": [-0.2, 0.42, 8.5, 9.3, 9.9], "r²SCAN+rVV10": [-0.28, 8.1, 9.0, 9.6], "optB88-vdW": [-0.08, 0.41, 8.7, 9.4, 10.0], "RPBE": [-0.05, 0.38, 9.0, 9.7, 10.2], "bonds_at_the_saddle": "Si–Cl 2.92 Å", "log10_prefactor": 13.0}, {"step": "SiH2Cl2* → SiH2Cl2(g)", "rev-vdW-DF2": [1.66, 1.66, -0.3, 2.7, 4.7], "r²SCAN+rVV10": [1.88, 1.88, -2.5, 0.8, 3.2], "optB88-vdW": [1.6, 1.6, 0.4, 3.2, 5.2], "RPBE": [0.72, 0.72, 9.8, 11.0, 11.8], "log10_prefactor": 17.3}], "tmeda*": [{"step": "tmeda* → CH3N(CH2)CH2CH2N(CH3)CH3* + H*", "rev-vdW-DF2": [0.27, 0.78, 5.9, 7.1, 8.0], "r²SCAN+rVV10": [0.24, 0.77, 6.0, 7.2, 8.0], "optB88-vdW": [0.31, 0.88, 4.7, 6.2, 7.2], "RPBE": [0.29, 0.87, 4.9, 6.3, 7.3], "bonds_at_the_saddle": "C–H 1.52 Å", "log10_prefactor": 13.9}, {"step": "tmeda* → tmeda(g)", "values": "as above"}]}, "the_precursor_alone": {"about": "One dose and purge of the precursor on the clean face at 400 °C, in rev-vdW-DF2's simulation.", "gases_given_off_less_taken_up_per_nm2": {"Co(tmeda)Cl2(g)": -18, "tmeda(g)": 17, "SiCl4(g)": 7.3, "H2(g)": 5.3, "HCN(g)": 1.7, "C2H4(g)": 0.33, "C2H2(g)": 0.28}, "left_on_each_nm2": {"CoCl2*": 2.9, "Cl*": 0.23, "Co*": 0.12, "CN*": 0.069}, "one_of_its_routes": "Co(tmeda)Cl2(g) → CoCl2* + tmeda(g)", "steps": [{"step": "Co(tmeda)Cl2(g) → Co(tmeda)Cl2*", "values": "as above"}, {"step": "Co(tmeda)Cl2* → CoCl2* + tmeda*", "values": "as above"}, {"step": "tmeda* → tmeda(g)", "values": "as above"}]}, "by_thermodynamics": {"about": "Each reactant's most favourable overall reaction by itself or with the film, whatever its rate, among the calculated solids and this network's gases, by rev-vdW-DF2's free energy at 300 °C.", "Co(tmeda)Cl2": {"reaction": "5 CoSi(s) + Co(tmeda)Cl2(g) → 3 Co2Si(s) + 1/2 Si3N4(s) + 2 C(s) + 1/2 SiCl4(g) + 4 CH4(g)", "electronic energy, and free energy at 200, 300 and 400 °C with each gas at 1 bar, in eV": {"rev-vdW-DF2": [-5.23, -7.78, -8.22, -8.65], "r²SCAN+rVV10": [-5.0, -7.55, -7.98, -8.42], "optB88-vdW": [-5.68, -8.23, -8.67, -9.1], "RPBE": [-5.0, -7.55, -7.98, -8.42]}, "agreement": "The functionals agree on the sign at 300 °C, where they differ by up to 0.69 eV, or 8% of its mean size."}, "SiH2Cl2": {"reaction": "1/2 CoSi(s) + SiH2Cl2(g) → 1/2 CoSi2(s) + 1/2 SiCl4(g) + H2(g)", "electronic energy, and free energy at 200, 300 and 400 °C with each gas at 1 bar, in eV": {"rev-vdW-DF2": [-0.19, -0.37, -0.4, -0.44], "r²SCAN+rVV10": [-0.21, -0.4, -0.43], "optB88-vdW": [-0.14, -0.33, -0.36, -0.39], "RPBE": [-0.03, -0.21, -0.24, -0.27]}}}, "decomposition_in_the_gas": {"method": "Single points in Gaussian bases in our DFT code, on PBE0-D3(BJ) structures, for the single steps that a search with the learned potential OrbMol-v2 found likeliest. Saddles have transition-state theory's rates, and bonds that break without one a ceiling, from rejoining at every collision. The rates are for 10 Pa of the vapour in 100 Pa of N2, and are forward ones alone, so less is lost where the products rejoin. Surfaces, chains and routes of several steps aren't counted, and can be far faster. Against 5 measured rates of silanes' and aluminium alkyls' eliminations at high pressure, the rates were off by a mean factor of 18.1 in ωB97M-V, 19.8 in PBE0-D3(BJ) and 86.0 in r²SCAN-D4. As free-energy barriers, in ωB97M-V, 8 differences between them of over 0.2 eV (0.68 on average) were 29% off, and 100% had the right sign. So ωB97M-V missed our pass mark (tenfold, with differences under 50% off and 85% right in sign). No transition metal's rate was checked, nor the slowing at low pressure. These rates aren't in the simulation.", "Co(tmeda)Cl2": {"fastest_at_400_°C": "Co(tmeda)Cl2 → CoCl2 + tmeda", "doubts": ["Some of these results are doubtful; see the notes after them."], "log10 of a ceiling on the calculated channels' forward rate per second at 200, 300 and 400 °C": {"ωB97M-V": [-4.8, -0.8, 2.1], "PBE0-D3(BJ)": [-4.5, -0.5, 2.3], "r²SCAN-D4": [-4.4, -0.4, 2.4], "ωB97M(2)": [-6.2, -1.9, 1.1], "CCSD(T)": [-8.2, -3.5, -0.3]}, "notes_on_the_results": {"doubts": ["ωB97M-V's energy of Co(tmeda)Cl2 → CoCl2 + tmeda is 30 kJ/mol below CCSD(T)'s 259 (both electronic), so the main value is unsure."]}}, "SiH2Cl2": {"fastest_at_400_°C": "SiH2Cl2 → SiHCl + HCl", "log10 of the calculated channels' forward rate per second at 200, 300 and 400 °C": {"ωB97M-V": [-18.9, -13.3, -9.4], "PBE0-D3(BJ)": [-17.4, -12.1, -8.4], "r²SCAN-D4": [-18.2, -12.7, -8.9], "ωB97M(2)": [-19.7, -14.0, -10.0], "CCSD(T)": [-19.3, -13.6, -9.7]}}}}, "simulated_growth": {"about": "Simulated every 25 °C. Growth is the metal's atoms a nm² in the last cycle, and counts from 0.15. It's unlimited, as in chemical vapour deposition, if it's over 30 or if a dose of the precursor by itself still deposits over a quarter as much after 200 to 1,900 s of it, on the shared steps, which lack any traps or routes that this cycle's add. That deposit may then still be changing, by tenfold or more. What one reactant deposits otherwise is named at about that share, and etching is a net loss of the metal. Such rates assume an endless supply of gas. Self-limited growth needn't be saturated, since the cycle may clear the residues that stop a reactant by itself. A window is where growth is self-limited, the metal's share of the deposit is within 9 at.% of the film's, the precursor doesn't go on depositing with its residues, and no foreign solid is named. One is named only if it's favoured at the end of every dose (in unlimited growth, of the precursor's), among the elements and the incomplete set of compounds, nearly all binary, that were calculated. The face also has to hold over one atom a nm² of each of its foreign elements, even if only in whole ligands, so a solid may be favoured within a window too. Of several, the one that gains most for each of its atoms is named, though another may be more stable. All four functionals put every checked deposition from a halide, a carbonyl or RuO4 too far uphill, by about half of its enthalpy's mean size, so a lack of growth, or etching, may be false even where they agree.", "doubt": "Any metal from the precursor by itself grows at this compound face's rates, though it would soon cover the face, so such growth may be false. As the precursor lands, a ligand already lets go of much of its hold on the metal, so its binding includes that, and its first barriers aren't those of the whole molecule. Whether a search finds such a form is partly chance, and can make similar precursors' binding differ by over 2 eV. The precursor's carbon has no sink in the model's main runs, so any that stays shuts the face, and limits the growth by assumption. A lack of deposition by the precursor alone, or a window's upper end, is therefore no sign that it's stable. In the other limit, if its carbon can also become graphite with no barrier, which may be too easy, the precursor alone first goes on depositing at 525 °C in rev-vdW-DF2. Only bare C atoms and chains become graphite, so any other fragments can jam the face, and delay that by over 100 K. In rev-vdW-DF2 at 250 to 400 °C a dose converts or removes nearly all of the main solid in the one layer within reach, so with a deeper reach it might go on.", "rev-vdW-DF2": {"outcomes": {"50 to 125 °C": "no growth of CoSi", "150 to 225 °C": "self-limited growth, off the film's composition", "250 to 275 °C": "self-limited growth, off the film's composition; a dose converts or removes nearly all of the main solid within reach, so the amounts may depend on that assumed depth", "300 to 375 °C": "self-limited growth, off the film's composition, with solid C favoured; a dose converts or removes nearly all of the main solid within reach, so the amounts may depend on that assumed depth", "400 to 650 °C": "unlimited growth, off the film's composition, with solid C favoured; a dose converts or removes nearly all of the main solid within reach, so the amounts may depend on that assumed depth"}, "°C": [100, 150, 200, 250, 300, 350, 400], "Co in a cycle": [0, 0.21, 5.1, 23, 44], "Si in a cycle": [0.0052, 0.42, 9.1, 26, 29, 45, 88], "Co from the precursor alone, with no sink for its carbon": [0, 0.019, 0.018, 0.01, 0, 0, 0], "Co from the precursor alone, if its residues can form solids, and its carbon graphite, with no barrier": [0, 0.018, 0.019, 0.012, 0, 0, 0], "C left in broken ligands by its first dose": [0.14, 1.1, 2.1, 2.3, 2.2, 2.4, 2.5], "at_125_°C_where_the_cycles_give_no_growth": {"left_on_each_nm2": {"CoCl2*": 3.7, "SiCl*": 0.5}, "most_limiting_step": "CoCl* → Co* + Cl*, in the dose and purge of Co(tmeda)Cl2. Its barrier on the bare face is 0.80 eV. Made ten times faster both ways, it raises the growth a few cycles later from 0.023 to 0.1, the most of 11 tried that pile up no residue. Over the last 20 of 200 more cycles the mean growth is 0.1 with that haste, and 0.023 without. It makes a bare adatom, which real growth may not need."}}, "r²SCAN+rVV10": {"°C": [100, 150, 200, 250, 300, 350, 400], "Co in a cycle": [0, 0], "Si in a cycle": [0, 0], "Co from the precursor alone, with no sink for its carbon": [0, 0, 0.0057, 0.02, 0.025, 0, 0.0061], "Co from the precursor alone, if its residues can form solids, and its carbon graphite, with no barrier": [0, 0, 0.0057, 0.02, 0.025, 0, 0.0076], "C left in broken ligands by its first dose": [0.54, 1.1, 1.8, 2.5, 3.3], "at_225_°C_where_the_cycles_give_no_growth": {"most_limiting_step": "CoCl* → Co* + Cl*, in the dose and purge of Co(tmeda)Cl2. Its barrier on the bare face is 0.92 eV. Made ten times faster both ways, it raises the growth a few cycles later from 0.084 to 0.53, the most of 16 tried that pile up no residue. Over the last 20 of 200 more cycles the mean growth is 0.63 with that haste, and 0.081 without. It makes a bare adatom, which real growth may not need."}}, "optB88-vdW": {"outcomes": {"50 to 125 °C": "no growth of CoSi", "150 to 225 °C": "self-limited growth, off the film's composition", "250 to 350 °C": "self-limited growth, off the film's composition; a dose converts or removes nearly all of the main solid within reach, so the amounts may depend on that assumed depth", "375 to 650 °C": "unlimited growth, off the film's composition, with solid C favoured; a dose converts or removes nearly all of the main solid within reach, so the amounts may depend on that assumed depth"}, "°C": [100, 150, 200, 250, 300, 350, 400], "Co in a cycle": [0.0072, 0.99, 6.5, 12, 18, 26, 39], "Si in a cycle": [0.014, 2.0, 12, 25, 36, 51, 79], "Co from the precursor alone, with no sink for its carbon": [0, 0, 0, 0, 0], "Co from the precursor alone, if its residues can form solids, and its carbon graphite, with no barrier": [0, 0, 0.01, 0.0098, 0, 0, 0], "C left in broken ligands by its first dose": [0.0058, 0.12, 1.7, 1.9, 1.8, 1.6], "at_125_°C_where_the_cycles_give_no_growth": {"left_on_each_nm2": {"Si*": 12, "CoCl2*": 3.7, "SiCl*": 0.71}, "most_limiting_step": "CoCl* → Co* + Cl*, in the dose and purge of Co(tmeda)Cl2. Its barrier on the bare face is 0.79 eV. Made ten times faster both ways, it raises the growth a few cycles later from 0.073 to 0.48, the most of 13 tried that pile up no residue. Over the last 20 of 200 more cycles the mean growth is 0.48 with that haste, and 0.074 without. It makes a bare adatom, which real growth may not need."}}, "RPBE": {"outcomes": {"50 °C": "no growth of CoSi", "75 to 125 °C": "self-limited growth, off the film's composition", "150 to 650 °C": "self-limited growth, off the film's composition; a dose converts or removes nearly all of the main solid within reach, so the amounts may depend on that assumed depth"}, "°C": [100, 150, 200, 250, 300, 350, 400], "Co in a cycle": [5.7, 12, 12], "Si in a cycle": [24, 24, 22, 23, 29, 29], "Co from the precursor alone, with no sink for its carbon": [0, 0, 0, 0, 0.01, 0, 0], "Co from the precursor alone, if its residues can form solids, and its carbon graphite, with no barrier": [0, 0, 0, 0, 0.01, 0, 0], "C left in broken ligands by its first dose": [0, 0, 0, 0, 0, 0, 0], "at_50_°C_where_the_cycles_give_no_growth": {"left_on_each_nm2": {"Cl*": 0.17}, "most_limiting_step": "CoCl* → Co* + Cl*, in the dose and purge of Co(tmeda)Cl2. Its barrier on the bare face is 0.74 eV. Made ten times faster both ways, it raises the growth a few cycles later from 0.15 to 0.97, the most of 13 tried that pile up no residue. Over the last 20 of 200 more cycles the mean growth is 0.97 with that haste, and 0.15 without. It makes a bare adatom, which real growth may not need."}}, "rev-vdW-DF2, if every adsorbate crowds every other": {"50 to 150 °C": "no growth of CoSi", "175 to 225 °C": "self-limited growth, off the film's composition", "250 to 375 °C": "self-limited growth, off the film's composition; a dose converts or removes nearly all of the main solid within reach, so the amounts may depend on that assumed depth", "400 to 500 °C": "no growth of CoSi", "525 to 650 °C": "no growth of CoSi; the precursor by itself deposits more if its residues can form Co3C (which is unstable to its elements at 300 °C, and so stands for an impure film)"}, "rev-vdW-DF2, if a metal atom can join or leave the film with one halogen, as at a kink": {"50 °C": "no growth of CoSi", "75 to 125 °C": "self-limited growth, off the film's composition", "150 to 200 °C": "self-limited growth, off the film's composition; a dose converts or removes nearly all of the main solid within reach, so the amounts may depend on that assumed depth", "225 to 375 °C": "self-limited growth, off the film's composition, with solid C favoured; a dose converts or removes nearly all of the main solid within reach, so the amounts may depend on that assumed depth", "400 to 650 °C": "unlimited growth, off the film's composition, with solid C favoured; a dose converts or removes nearly all of the main solid within reach, so the amounts may depend on that assumed depth"}}, "one_simulated_cycle": {"about": "Cycle 15 of rev-vdW-DF2's simulation at 275 °C, on each nm². Only the largest amounts are given.", "doses": [{"dose": "Co(tmeda)Cl2", "gases_given_off_less_taken_up": {"Co(tmeda)Cl2(g)": -13, "tmeda(g)": 13, "SiCl2(g)": 4.0, "SiHCl3(g)": 1.6, "H2(g)": 0.58, "SiCl4(g)": 0.2, "HCN(g)": 0.14}, "left_after_its_purge": {"SiCl3*": 3.3, "CoCl2*": 2.6, "Cl*": 0.75, "C2*": 0.6, "CN*": 0.17, "CHNC*": 0.16}, "change_in_solids": {"CoSi(s)": 13, "CoSi2(s)": -5.0, "Co2Si(s)": 1.3}}, {"dose": "SiH2Cl2", "gases_given_off_less_taken_up": {"SiH2Cl2(g)": -1400, "H2(g)": 1400, "SiCl2(g)": 1400, "SiHCl3(g)": 66, "HCl(g)": 12, "HCN(g)": 0.33, "C2H4(g)": 0.16}, "left_after_its_purge": {"Si*": 14, "Cl*": 2.9, "C2*": 0.44}, "change_in_solids": {"CoSi2(s)": 18, "CoSi(s)": -13, "Co2Si(s)": -1.3}}]}, "simulated_window_up_to_400_°C": {"rev-vdW-DF2": "none", "r²SCAN+rVV10": "none", "optB88-vdW": "none", "RPBE": "none", "agreement": "No functional has one.", "rev-vdW-DF2, if every adsorbate crowds every other": "none", "rev-vdW-DF2, if a metal atom can join or leave the film with one halogen, as at a kink": "none", "self-limited growth, without the window's other conditions": {"rev-vdW-DF2": "150 to 375 °C", "r²SCAN+rVV10": "250 to 400 °C", "optB88-vdW": "150 to 350 °C", "RPBE": "75 to 400 °C"}}}